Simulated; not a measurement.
{"formula": "Ca2LaRuO6", "space_group": "Pc", "property": "Bader charges", "method": {"name": "r²SCAN, with Bader's analysis of the density", "program": "our DFT code", "known_error": "In our tests on over 100 crystals, our DFT code's and VASP's mean charges of an element differed by 0.01 e in the median, and by about 0.3 e at most, in perchlorates, where our DFT code's match a calculation with all the electrons."}, "notes": ["Sites are numbered by element in the order of the structure's list, and are given only where an element's atoms differ by 0.05 e or more.", "A Bader charge is not an oxidation state: in a salt it's usually smaller, and in an alloy it also counts how the atoms share the space.", "Our own script averages the atoms' charges, and gives any maximum of the density on a bond between two like atoms of a non-metal or metalloid to those atoms.", "The remaining notes are on the crystal's structure and ground state.", "r²SCAN can choose the wrong magnetic order, or give one to a crystal that really has none."], "caution": "The crystal's structure or ground state is in some doubt; see the notes after the results.", "structure": {"cell": {"a": 5.603, "b": 5.854, "c": 9.805, "beta": 124.66}, "sites": [["Ca", "2a", 0, 0.1905, 0], ["Ca", "2a", 0.2649, 0.2467, 0.7475], ["La", "2a", 0.5256, 0.305, 0.4938], ["Ru", "2a", 0.7631, 0.2497, 0.2453], ["O", "2a", 0.0978, 0.2018, 0.4751], ["O", "2a", 0.423, 0.2932, 0.0181], ["O", "2a", 0.5323, 0.0679, 0.2967], ["O", "2a", 0.6549, 0.4703, 0.8099], ["O", "2a", 0.8767, 0.0264, 0.6816], ["O", "2a", 0.9968, 0.4298, 0.1947]], "relaxed_in": "r²SCAN", "starting_structure": "a calculated one from the Materials Project"}, "values": {"mean_charges_e": {"Ca": 1.58, "La": 2.14, "Ru": 2.13, "O": -1.24}, "charges_of_unlike_sites_e": {"Ca1": 1.61, "Ca2": 1.55}, "mean_basin_volumes_Å3": {"Ca": 11.5, "La": 18.1, "Ru": 9.7, "O": 13.6}}, "ground_state": {"method": "r²SCAN", "program": "our DFT code", "energy_above_hull_meV_per_atom": 0, "magnetic_order": "antiferromagnetic"}, "notes_on_the_results": {"notes": ["The remaining notes are on the crystal's structure and ground state.", "Without a U, the gap in r²SCAN of a compound with moments on an open d shell can be several times too narrow.", "The ground state leaves out spin–orbit coupling, which is strong on Ru, and can change or remove the moments, and with them the order and any gap."]}, "run_times": {"this_property": ["Our DFT code, r²SCAN single point with Bader charges (40 atoms, 96 k-points, spin-polarised): 87 s on 16 vCPUs (AMD EPYC)."]}}